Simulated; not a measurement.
{"formula": "LiCeIn2Cl6", "space_group": "C2/m", "property": "band gap", "method": {"name": "HSE06, without phonons or spin–orbit coupling", "program": "dft", "known_error": "We have no test on such magnets, and in our tests on 44 magnetic insulators of 3d metals HSE06 missed the measured gap by 0.7 eV on average."}, "notes": ["The least direct gap is taken within one spin.", "HSE06 with spin–orbit coupling isn't set up here for magnets.", "Spin–orbit coupling, which is left out, splits a partly filled f shell, and may change this gap markedly.", "Coordinates of k are in the reciprocal axes of the conventional cell.", "The remaining notes are on the crystal's structure and ground state.", "r²SCAN+U can choose the wrong magnetic order, or give one to a crystal that really has none."], "caution": "The crystal's structure or ground state is in some doubt; see the notes after the results.", "values": {"band_gap_eV": 3.93, "gap_type": "indirect", "valence_top_at": "zone-boundary point k = (0.5, 0.5, −0.5)", "conduction_bottom_at": "zone-boundary point k = (1, 0, 0)", "least_direct_gap_eV": 4.01, "least_direct_gap_at": "zone-boundary point k = (1, 0, 0)", "band_gap_with_spin_orbit_eV": null, "sizes_of_the_largest_moments_within_atomic_spheres_μB": {"Ce": 0.98}}, "structure": {"cell": {"a": 12.562, "b": 7.315, "c": 7.562, "beta": 125.35}, "sites": [["Li", "2a", 0, 0, 0], ["Ce", "2d", 0, 0.5, 0.5], ["In", "4i", 0.2615, 0, 0.7887], ["Cl", "4i", 0.2393, 0, 0.3264], ["Cl", "8j", 0.0531, 0.2451, 0.8119]], "relaxed_in": "r²SCAN+U (U = 1 eV on Ce)", "starting_structure": "a calculated one from the Alexandria database"}, "ground_state": {"method": "r²SCAN+U", "program": "dft", "energy_above_hull_meV_per_atom": 44, "band_gap_eV": 2.12, "magnetic_order": "ferromagnetic", "kind_of_order_is_decided_in_this_method": false}, "notes_on_the_results": {"notes": ["Both edges belong to the majority spin.", "The remaining notes are on the crystal's structure and ground state.", "The magnetic order is undecided, since the lowest states are too close to rank with confidence. The spins lie 7.3 Å or more apart and hardly couple, so they would be paramagnetic at all but the lowest temperatures."]}, "run_times": {"this_property": ["HSE06 single point with band energies (10 atoms, 3×3×3 k-mesh, bands at 5 k-points, spin-polarised): 3.8 min on 16 vCPUs (Intel Xeon)."]}}